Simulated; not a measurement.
{"material": "amorphous Ga₂₁Te₇₉", "family": "infrared chalcogenide glasses", "design": {"base": "Te", "second": "Ga", "second_percent": 21, "third": null, "third_percent": 0, "fourth": null, "fourth_percent": 0}, "nominal_atomic_percent": {"Ga": 21.0, "Te": 79.0}, "method": "One cell of this glass, which learned potentials quenched from the melt and DFT then relaxed. One cell's values scatter about the glass's. The melts were cooled under a load, which was chosen to bring six trial glasses near their measured densities. So fast a quench leaves more disorder than a real glass has, and the composition may really crystallise or unmix. VASP then calculated the cells in r²SCAN+rVV10 at one k-point, without spin. A cell counts as relaxed if no force is over 0.15 eV/Å. A learned potential proposes how the ions follow a strain or a field, and directions in which it slides are pinned. That can leave one cell's modulus a fifth too high. The moduli are Voigt's averages, an upper bound. Neighbours are counted within 0.4 Å of the sum of their covalent radii but not across four-membered rings, and their means are over the atoms. The mean bond length averages each kind of bond's median. The formation energy is from the elements' crystals and molecules, whose runs had their own cutoff and k-meshes, with no correction. The electrons' responses are plain r²SCAN's. The spectrum is of independent electrons on a finer mesh, with the empty bands raised by HSE06's shift. Tauc's line is fitted where α is 100,000 to 400,000 per cm. The index is at 1550 nm, from that spectrum alone. The index leaves out the defects' absorption, below the Tauc gap or under 0.25 eV in r²SCAN. A nearly gapless cell's index can be a fifth from the others'.", "check_against_measurements": {"summary": "Against measurements on chalcogenide films and glasses, this method's mean error, and its root-mean-square error in a change, were: density 3% low and 4% (32 cases, and 1 with no value); Young's modulus 14% low and 20% (32 cases); index 7% high and 11% (18 cases); dielectric constant κ 4% high and 24% (8 cases, and 2 with no value); Tauc gap 22% low and 29% (27 cases). Over amorphous materials of all sorts, they were 1% high and 2% for 50 bond lengths, and 1% high and 13% for 53 coordination numbers. Between like materials the Tauc gap did no better than predicting no change. There were too few cases to judge dielectric constant κ. No formation energy or thermal conductivity was compared.", "properties": {"density": {"bar": "met", "least_change_taken_as_resolved": "10%"}, "Young's modulus": {"bar": "missed, with an error in a change of 20%, against a bar of 13% and 44% for predicting no change", "least_change_taken_as_resolved": "22%"}, "refractive index": {"bar": "missed, with an error in a change of 11%, against a bar of 3.5% and 22% for predicting no change", "least_change_taken_as_resolved": "13%"}, "mean bond length": {"bar": "missed, with an error in a change of 2.7% among films, against a bar of 2% and 22% for predicting no change", "least_change_taken_as_resolved": "4%"}, "mean coordination number": {"bar": "missed, with an error in a change of 13% (15% among films), against a bar of 10% and 69% for predicting no change", "least_change_taken_as_resolved": "17%"}}, "failed": {"Tauc gap, between like materials": "an error in a change of 29%, against a bar of 9% and 24% for predicting no change"}}, "atoms_in_the_cell": {"Ga": 22, "Te": 81}, "density_g_per_cm3": 5.485, "youngs_modulus_gpa": 23.012, "mean_coordination": 2.816, "mean_bond_length_angstrom": 2.746, "formation_energy_ev_per_atom": -0.102, "bulk_modulus_gpa": 18.067, "shear_modulus_gpa": 8.935, "failures": [], "structure_from_the_learned_potential": {"cubic_cell_side_angstrom": 15.169, "positions_angstrom": {"Ga": [[8.053, 1.133, 11.08], [14.767, 10.188, 2.974], [1.301, 5.785, 14.791], [7.519, 2.306, 14.62], [4.655, 9.065, 12.35], [9.667, 11.124, 5.737], [2.394, 12.488, 4.413], [13.118, 7.413, 14.472], [13.118, 13.286, 0.572], [3.913, 12.851, 7.795], [6.9, 3.03, 3.152], [14.606, 4.911, 11.587], [12.748, 9.663, 7.869], [8.801, 6.26, 1.445], [2.661, 12.112, 10.734], [5.894, 8.756, 0.877], [11.764, 9.615, 11.486], [3.172, 8.714, 7.996], [14.325, 3.563, 7.85], [10.313, 14.721, 13.518], [4.138, 11.73, 14.412], [6.866, 8.366, 6.875]], "Te": [[5.03, 2.713, 9.093], [9.272, 7.57, 14.428], [0.442, 9.551, 0.575], [6.16, 0.541, 3.057], [12.256, 11.521, 6.09], [2.357, 15.082, 7.879], [3.461, 4.67, 13.829], [4.119, 10.547, 1.574], [3.189, 1.137, 3.608], [6.754, 15.1, 0.29], [7.895, 14.26, 12.65], [8.314, 12.218, 7.69], [10.517, 13.326, 9.698], [10.914, 5.168, 2.547], [1.03, 14.145, 10.989], [9.385, 12.747, 3.746], [13.101, 5.149, 9.518], [10.536, 13.204, 0.43], [7.03, 10.056, 8.879], [10.768, 7.254, 10.854], [6.308, 11.133, 12.929], [6.852, 4.392, 0.908], [5.714, 4.298, 5.161], [3.256, 4.907, 9.885], [4.481, 8.306, 5.78], [2.423, 10.446, 12.772], [10.272, 2.571, 11.397], [0.864, 7.224, 8.359], [10.391, 8.439, 8.242], [12.038, 15.066, 11.637], [13.452, 3.367, 13.329], [1.957, 11.075, 8.359], [13.968, 0.568, 0.477], [14.103, 12.724, 3.013], [6.98, 7.496, 2.924], [3.632, 5.441, 3.562], [13.923, 10.122, 10.129], [6.939, 0.311, 8.834], [1.238, 3.12, 10.676], [9.415, 2.971, 3.903], [13.224, 6.861, 1.944], [9.103, 4.75, 6.926], [11.272, 5.688, 13.635], [7.379, 6.258, 8.387], [12.728, 1.132, 2.875], [11.865, 9.719, 14.187], [0.093, 7.156, 12.845], [2.396, 2.229, 13.035], [1.598, 4.792, 6.982], [14.691, 4.082, 0.509], [7.819, 10.527, 0.24], [5.385, 7.223, 13.999], [6.385, 2.867, 12.282], [10.167, 2.083, 14.482], [8.324, 4.782, 11.694], [4.789, 7.937, 9.973], [3.212, 3.252, 1.843], [11.534, 6.272, 6.619], [14.22, 8.049, 6.278], [1.483, 13.375, 2.07], [8.074, 1.182, 6.404], [0.453, 1.529, 4.706], [10.371, 14.87, 6.12], [8.897, 8.659, 5.204], [4.811, 12.832, 5.363], [9.996, 0.766, 2.064], [5.081, 12.937, 10.172], [14.066, 11.589, 13.971], [12.505, 9.075, 3.676], [6.859, 11.843, 2.626], [0.19, 4.926, 4.494], [0.664, 14.1, 5.891], [3.722, 14.319, 14.488], [13.96, 1.027, 8.471], [12.976, 3.799, 5.561], [0.995, 13.977, 13.728], [9.876, 11.412, 11.508], [1.487, 10.063, 4.734], [1.99, 7.337, 1.559], [4.236, 2.114, 6.439], [11.342, 1.697, 7.98]]}}, "structure_relaxed_by_dft": {"cubic_cell_side_angstrom": 15.316, "positions_angstrom": {"Ga": [[8.14, 1.095, 11.262], [14.875, 10.262, 2.929], [1.441, 5.925, 14.838], [7.616, 2.27, 14.81], [4.732, 9.115, 12.432], [9.638, 11.373, 5.69], [2.346, 12.524, 4.481], [13.848, 8.051, 14.838], [13.4, 13.492, 0.522], [4.018, 12.883, 7.802], [6.879, 3.035, 3.141], [14.668, 5.041, 11.692], [12.75, 9.876, 7.53], [8.697, 6.193, 1.67], [2.753, 12.185, 10.775], [6.001, 8.822, 0.866], [11.907, 9.663, 11.403], [3.111, 8.711, 8.149], [14.405, 3.716, 8.084], [10.447, 14.841, 13.648], [4.246, 11.852, 14.449], [6.836, 8.348, 6.957]], "Te": [[4.952, 2.76, 9.229], [9.771, 8.024, 0.182], [0.595, 9.682, 0.553], [6.083, 0.564, 3.099], [12.224, 11.849, 5.94], [2.471, 15.157, 7.889], [3.571, 4.713, 13.939], [4.176, 10.619, 1.484], [3.092, 1.137, 3.716], [6.885, 15.223, 0.4], [8.02, 14.348, 12.845], [8.336, 12.316, 7.757], [10.609, 13.491, 9.799], [10.791, 4.965, 2.632], [1.151, 14.239, 11.023], [9.164, 13.027, 3.77], [13.118, 5.322, 9.657], [10.798, 13.314, 0.438], [7.148, 10.073, 8.935], [10.611, 7.32, 11.493], [6.398, 11.182, 12.958], [6.831, 4.385, 0.887], [5.697, 4.339, 5.137], [3.167, 4.909, 10.054], [4.432, 8.234, 5.936], [2.51, 10.552, 12.839], [10.345, 2.581, 11.545], [0.709, 7.371, 8.378], [10.436, 8.62, 7.941], [12.121, 15.21, 11.725], [13.415, 3.625, 13.467], [2.027, 11.149, 8.414], [14.143, 0.66, 0.511], [14.31, 12.84, 2.987], [6.949, 7.647, 3.052], [3.542, 5.368, 3.608], [13.965, 10.053, 9.842], [7.015, 0.317, 9.006], [1.143, 3.135, 10.94], [9.431, 2.85, 3.864], [13.484, 6.667, 1.792], [9.521, 4.644, 7.469], [11.425, 6.295, 13.933], [7.564, 6.249, 8.455], [12.849, 1.075, 2.91], [12.288, 10.029, 14.078], [0.254, 7.255, 12.865], [2.239, 2.349, 13.373], [1.537, 4.88, 7.21], [14.862, 4.257, 0.411], [7.868, 10.662, 0.223], [5.508, 7.304, 14.112], [6.451, 2.796, 12.492], [10.272, 2.064, 14.611], [8.329, 4.75, 11.919], [4.817, 7.942, 10.058], [3.117, 3.219, 1.889], [11.68, 6.353, 6.465], [14.17, 8.116, 5.954], [1.584, 13.335, 2.081], [8.28, 1.402, 6.762], [0.374, 1.559, 4.831], [10.343, 14.965, 6.146], [8.99, 8.747, 5.367], [4.808, 12.875, 5.315], [10.159, 0.582, 1.957], [5.209, 12.911, 10.192], [14.424, 11.959, 13.965], [12.65, 8.972, 3.493], [6.72, 11.969, 2.546], [0.188, 4.732, 4.615], [0.685, 14.152, 5.982], [3.904, 14.463, 14.548], [14.218, 1.179, 8.705], [13.067, 3.772, 5.769], [1.155, 14.243, 13.771], [9.975, 11.438, 11.465], [1.416, 10.055, 4.737], [2.129, 7.48, 1.501], [4.153, 2.138, 6.566], [11.549, 1.5, 8.096]]}}, "run_times": ["melt and quench on a learned NEP in LAMMPS, and an anneal on PET-MAD-S 1.6, 6 runs (97 to 104 atoms): 802 to 1,197 s each on 4 vCPUs (AMD EPYC).", "r²SCAN+rVV10 relaxation in VASP, 6 runs (97 to 104 atoms): 901 to 1,708 s each on 16 vCPUs (AMD EPYC, Intel Xeon).", "r²SCAN response to a field in VASP, with no result, 3 runs: 87 to 206 s each on 16 vCPUs (AMD EPYC, Intel Xeon).", "r²SCAN+rVV10 elastic constants in VASP, 6 runs (97 to 104 atoms): 1,240 to 1,980 s each on 16 vCPUs (AMD EPYC).", "HSE06 levels in VASP, 4 runs (97 to 104 atoms): 180 to 746 s each on 16 vCPUs (AMD EPYC, Intel Xeon).", "r²SCAN optical spectrum in VASP, 4 runs (97 to 104 atoms): 579 to 1,178 s each on 16 vCPUs (AMD EPYC, Intel Xeon).", "r²SCAN response to a field in VASP (97 atoms): 5,492 s on 16 vCPUs (Intel Xeon)."]}